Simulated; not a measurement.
{"formula": "Ca2RhSn2", "space_group": "C2/m", "property": "optical response and colour of a metal", "method": {"name": "r²SCAN", "program": "dft", "known_error": "In our tests on 21 metals, its reflectance near 633 nm missed the measured one by 4 percentage points in the median, but by 19 to 28 in copper, TiN and AuAl₂, and in an earlier test by 38 in VN."}, "notes": ["The spectrum is that of independent particles, without local fields or spin–orbit coupling. The free electrons' damping isn't calculated, but taken as 0.1 eV. The transitions between bands are smeared by 0.1 eV, and their lifetimes, which would smooth peaks and dips, are left out.", "A reflectance is a flat surface's at normal incidence, and the colour is that of its mirror reflection in daylight. They and ε are means over polarisations. The film is free-standing and has that mean ε, and the sunlight is AM1.5G. The sphere is far smaller than the wavelength, and a value for a range is a mean over photon energy.", "The lowest plasmon is taken as the first energy at which ε₁ rises through zero with an ε₂ under 2, or under 5 if that zero is sharp. The strongest peak of energy loss can lie far higher. Over 8 eV ε₁ often grazes zero, so the plasmon can be many eV wide, and another zero could have counted. Its energy hasn't been tested against measurement."], "values": {"unscreened_plasma_energy_of_free_electrons_eV": 3.27, "least_unscreened_plasma_energy_over_polarisations_eV": 2.27, "polarisation_of_plasmon_and_onset": "in the direction in which the crystal conducts best", "lowest_plasmon_eV": 12.85, "interband_onset_eV": null, "reflectance_percent": {"450 nm": 46, "550 nm": 46, "633 nm": 48, "650 nm": 48}, "permittivity_at_633_nm": {"ε1": -0.08, "ε2": 14}, "interband_ε2": {"0.5 eV": 29, "0.75 eV": 23, "1 eV": 20, "1.25 eV": 17, "1.5 eV": 17, "2 eV": 13, "3 eV": 7.9, "5 eV": 5.7}, "plasmonic_quality_−ε1/ε2_at_633_nm": 0.01, "colour_CIELAB": {"L*": 74, "a*": 0, "b*": 1, "C*": 1}, "sunlight_absorbed_by_an_opaque_piece_percent": 48, "daylight_through_a_10_nm_film_percent": 33, "width_of_hyperbolic_range_eV": 0.0, "absorption_of_a_small_sphere_in_water_um2_per_um3": {"400 to 700 nm": 22, "700 to 1350 nm": 7.7}, "mean_interband_ε2_from_800_to_2500_nm": 21}, "structure": {"cell": {"a": 11.154, "b": 4.612, "c": 11.119, "beta": 117.01}, "sites": [["Ca", "4i", 0.004, 0, 0.1696], ["Ca", "4i", 0.186, 0, 0.6126], ["Rh", "4i", 0.28, 0, 0.1533], ["Sn", "4i", 0.3369, 0, 0.9411], ["Sn", "4i", 0.4839, 0, 0.6234]], "relaxed_in": "r²SCAN", "starting_structure": "a calculated one from the Open Quantum Materials Database"}, "ground_state": {"method": "r²SCAN", "program": "dft", "energy_above_hull_meV_per_atom": 11, "magnetic_order": "none"}, "notes_on_the_results": {"notes": ["The free electrons' plasma energy is 3.27 eV (4.3 along b, 2.9 nearly perpendicular to the ab plane and 2.3 at 5° from a). The plasmon is given for light polarised in the direction in which the crystal conducts best. That polarisation's ε₁ first rises through zero at 2.32 eV, but with an ε₂ of 8.3 that is too damped to count as a plasmon. The lowest zero that is sharp, or has little loss, is the plasmon at 12.85 eV.", "For light polarised in the direction in which the crystal conducts best, the ε₂ of the transitions between bands is already over 1 at 0.3 eV, the lowest energy that is looked at, so no onset is given. A clear window, in which it stays under 1 just above the plasmon, is looked for only where the plasmon lies under 5 eV.", "At 633 nm, by axis, ε is −2.7 + 18i nearly perpendicular to the ab plane, −1.4 + 11i along b and 3.9 + 13i at 8° from a. Depending on the polarisation, the reflectance runs from 42 to 55%, a contrast of 12 points by the unrounded values.", "The absorption of a small sphere of it in water has no strong, clear peak between 0.5 and 5 eV, but rises to 71 μm² per μm³ by 5 eV. The sphere's plasmon needs ε₁ near −3.5 and a small ε₂.", "From 0.52 eV to 4.83 eV, ε₁ is negative for one polarisation and positive for another, and that is the widest of several such stretches. But to count as hyperbolic it has to be larger in size than ε₂ in both, and no such range is 0.05 eV wide. Within that stretch it comes nearest at 1.12 eV, where ε is −17 + 13i along b and 14 + 16i at 14° from c."]}, "run_times": {"this_property": ["r²SCAN single point with independent-particle optics (10 atoms, 288 k-points, 101 empty bands, k·p interpolation between the k-points): 16 min on 16 vCPUs (AMD EPYC)."]}}